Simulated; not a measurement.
{"formula": "SrNiIn4", "space_group": "Cmcm", "property": "vacancy", "of": {"defect": "Ni vacancy", "charge": 0}, "method": {"name": "r²SCAN supercell, relaxed in a fixed cell", "program": "dft", "known_error": "In 25 pure metals the vacancy's energy was 0.3 eV from the measured one on average and up to 1.1 eV off; no alloy or metallic compound was checked, and of magnetic compounds only two oxides, whose O vacancies were 0.3 and 0.9 eV too high."}, "notes": ["It is in a supercell of 48 atoms that repeats every 10.9 Å.", "In the compound the chemical potential of Ni is at most its element's, and wherever it is lower, the vacancy costs less by as much."], "structure": {"cell": {"a": 4.488, "b": 17.168, "c": 7.316}, "sites": [["Sr", "4c", 0, 0.3797, 0.25], ["Ni", "4c", 0, 0.7256, 0.25], ["In", "4a", 0, 0, 0], ["In", "4c", 0, 0.5769, 0.25], ["In", "8f", 0, 0.1906, 0.0502]], "relaxed_in": "r²SCAN", "starting_structure": "a calculated one from the Materials Project"}, "values": {"formation_energy_with_its_atom_put_in_its_element_eV": 0.68, "the_same_with_no_atom_moved_eV": 0.79, "element_as": "ferromagnetic fcc Ni (space group Fm-3m)", "change_of_net_moment_muB": 0.0}, "ground_state": {"method": "r²SCAN", "program": "dft", "energy_above_hull_meV_per_atom": 16, "magnetic_order": "none"}, "notes_on_the_results": {"notes": ["Relaxing moves the nearest atoms: 7 In by between 0.27 Å inwards and 0.03 Å outwards.", "A learned potential (PET-OMat) gave DFT its first guess, and found no other low minimum by pushing the atoms around this vacancy."]}, "run_times": {"this_property": ["The learned potential PET-OMat, relaxations of a supercell with a vacancy (47 atoms, 1 defect position): 28 s on 16 vCPUs (AMD EPYC).", "r²SCAN relaxation in a fixed cell, 2 runs (18 k-points, 4 steps): 25 s (48 atoms) and 2.2 min (47 atoms) on 16 vCPUs.", "r²SCAN single point, 5 runs: from 39 s (47 atoms, 18 k-points) to 91 s (47 atoms, 140 k-points) on 16 vCPUs, summing to 6.1 min.", "r²SCAN single point (12 atoms, 72 k-points): 24 s on 4 vCPUs (Intel Xeon).", "Together these used 2.5 vCPU-hours.", "Its runs, timed or not, include those on the perfect crystal, but not any shared ones behind its element's energy."]}}